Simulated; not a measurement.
{"material": "amorphous La₀.₉Hf₀.₁O₁.₅₅ on SiGe", "family": "amorphous insulators on silicon, germanium and other cubic channels", "design": {"channel": "SiGe", "host": "La", "guest": "Hf", "share": 0.1, "nitrogen": 0}, "what": "one cell of amorphous La₀.₉Hf₀.₁O₁.₅₅", "formula": "Hf4La32O56", "method": "Quenched from the melt with the learned potential PET-MAD, which also gave the vibrations, and relaxed with its cell in r²SCAN (our DFT code). The gap with vibrations is from one snapshot, so its difference from the gap at rest is noisy. A gap is at Γ. It passes over one filled level for every 20 anions, and up to as many empty ones that are spread over fewer than ten atoms. The optical permittivity is from r²SCAN in VASP.", "check_against_measurements": {"summary": "This method failed its check, against internal photoemission from one group on 12 channels and photoemission from seven groups on silicon. Between channels, a change in the insulator's conduction edge over the channel's valence edge was 0.68 eV off (root mean square), where 0.5 was allowed and predicting no change gives 0.70. A change of insulator was 0.69 eV off for electrons, against 0.64, and 0.87 for holes, against 0.92. Without silica, both were about twice as far off as predicting no change. Against internal photoemission, the conduction edges of insulators other than silica lay 0.5 eV too low on silicon, on average, and 0.5 eV too high on germanium. Barriers for holes were 0.7 eV too high on average, and Al₂O₃'s and HfO₂'s on silicon 0.9 to 2.3 eV too high. Nine of the alloy channels weren't compared, SiGe among them. The channel's gap, which the barrier for electrons subtracts, is unchecked, as are the density, the permittivity and the bonds.", "properties": {}}, "caveats": ["By our own rule, a cell is partly crystallised if its cations' strongest Bragg peak is over half a perfect crystal's. Glassy ones have 0.15 to 0.4 of it, and some lie between.", "The hybrid's gaps of these glasses can miss those of real films by about 2 eV either way. Silica's is 9.9 eV against a measured 8.9 (Afanas'ev and Stesmans, 2000)."], "quench_ps": 13.8, "partly_crystallised": true, "density_g_cm3": 6.538, "optical_permittivity_zz": 4.244, "gap_ev": {"r2scan": 3.936, "hse06": 4.947, "dielectric_dependent_pbe0": 5.558, "dielectric_dependent_pbe0_with_vibrations": 5.262}, "cations": {"Hf": {"anions_around": 6.0, "median_bond_angstrom": 2.103}, "La": {"anions_around": 6.562, "median_bond_angstrom": 2.461}}, "largest_force_left_ev_angstrom": 0.063, "structure_from_learned_potential": {"lattice_angstrom": [[11.575, 0.0, 0.0], [0.0, 11.575, 0.0], [0.0, 0.0, 11.575]], "sites_fractional": [["La", 0.1824, 0.2459, 0.8605], ["La", 0.5778, 0.9188, 0.9773], ["La", 0.4825, 0.3011, 0.8353], ["La", 0.8481, 0.2156, 0.7503], ["O", 0.3137, 0.9043, 0.6474], ["La", 0.0038, 0.0186, 0.0161], ["La", 0.4516, 0.0293, 0.7239], ["La", 0.176, 0.7673, 0.5507], ["O", 0.7878, 0.5844, 0.1177], ["Hf", 0.6817, 0.4794, 0.7487], ["O", 0.5342, 0.4915, 0.8622], ["O", 0.8563, 0.7399, 0.3525], ["La", 0.7086, 0.1916, 0.0352], ["La", 0.0922, 0.4819, 0.6905], ["O", 0.3823, 0.17, 0.2497], ["O", 0.3786, 0.5858, 0.0742], ["O", 0.2111, 0.6471, 0.8084], ["La", 0.3499, 0.754, 0.206], ["O", 0.8629, 0.1184, 0.9212], ["O", 0.7293, 0.9775, 0.3886], ["La", 0.046, 0.2908, 0.1568], ["O", 0.3433, 0.1874, 0.72], ["Hf", 0.666, 0.3117, 0.531], ["O", 0.5541, 0.7576, 0.3973], ["O", 0.5157, 0.7427, 0.8571], ["La", 0.5805, 0.1319, 0.3212], ["La", 0.8743, 0.4748, 0.9609], ["O", 0.5561, 0.1237, 0.9088], ["La", 0.1084, 0.0458, 0.6399], ["La", 0.9899, 0.265, 0.4662], ["O", 0.141, 0.3935, 0.5142], ["Hf", 0.4489, 0.8387, 0.5078], ["O", 0.7228, 0.3454, 0.8677], ["La", 0.2209, 0.8542, 0.8542], ["O", 0.5179, 0.298, 0.4396], ["O", 0.6663, 0.1623, 0.6365], ["La", 0.5807, 0.6018, 0.0331], ["La", 0.1462, 0.5184, 0.3536], ["O", 0.791, 0.3825, 0.6423], ["La", 0.266, 0.03, 0.3592], ["O", 0.0385, 0.267, 0.705], ["O", 0.4575, 0.0084, 0.4596], ["O", 0.3851, 0.9607, 0.905], ["O", 0.9755, 0.4077, 0.3212], ["O", 0.1023, 0.929, 0.4578], ["O", 0.551, 0.4005, 0.6514], ["O", 0.852, 0.3266, 0.1014], ["O", 0.1979, 0.4168, 0.1804], ["O", 0.0284, 0.1438, 0.3038], ["O", 0.0538, 0.8398, 0.9701], ["La", 0.6917, 0.8264, 0.2631], ["La", 0.9617, 0.7188, 0.1537], ["O", 0.0678, 0.3872, 0.9503], ["La", 0.7417, 0.9786, 0.5817], ["O", 0.6397, 0.6162, 0.642], ["O", 0.1539, 0.1518, 0.0524], ["O", 0.8063, 0.7904, 0.6463], ["O", 1.0, 0.6202, 0.9859], ["O", 0.2906, 0.4174, 0.732], ["O", 0.7294, 0.6161, 0.8583], ["O", 0.5464, 0.7803, 0.1222], ["La", 0.8435, 0.6273, 0.5278], ["O", 0.3431, 0.4674, 0.3831], ["O", 0.1545, 0.6673, 0.1951], ["O", 0.9023, 0.9119, 0.1699], ["O", 0.7063, 0.4793, 0.4487], ["O", 0.0498, 0.6143, 0.5246], ["O", 0.1991, 0.1611, 0.4993], ["O", 0.2916, 0.9355, 0.1688], ["O", 0.917, 0.0824, 0.5727], ["O", 0.3859, 0.6778, 0.5676], ["La", 0.3488, 0.0991, 0.0633], ["La", 0.9326, 0.7501, 0.8209], ["O", 0.5707, 0.8705, 0.6435], ["O", 0.0741, 0.8445, 0.706], ["O", 0.3122, 0.8247, 0.3959], ["La", 0.409, 0.3832, 0.2024], ["O", 0.7612, 0.2456, 0.402], ["La", 0.3256, 0.311, 0.5457], ["La", 0.9387, 0.9758, 0.3557], ["La", 0.1903, 0.5447, 0.0158], ["Hf", 0.6565, 0.7519, 0.7548], ["O", 0.6063, 0.2869, 0.1795], ["O", 0.559, 0.5215, 0.2419], ["O", 0.1338, 0.0459, 0.8405], ["O", 0.6326, 0.0221, 0.1479], ["La", 0.5196, 0.5534, 0.4439], ["O", 0.3552, 0.2949, 0.9875], ["O", 0.7383, 0.8618, 0.8648], ["La", 0.3954, 0.5937, 0.7504], ["La", 0.7491, 0.4228, 0.2574], ["O", 0.9198, 0.5665, 0.7367]]}, "structure_after_r2scan": {"lattice_angstrom": [[10.623, 0.133, -0.121], [0.133, 12.399, 0.283], [-0.121, 0.283, 11.686]], "sites_fractional": [["La", 0.1933, 0.2591, 0.8805], ["La", 0.6825, 0.926, 0.9713], ["La", 0.4977, 0.3185, 0.8485], ["La", 0.8341, 0.1886, 0.758], ["O", 0.3511, 0.9255, 0.6388], ["La", 0.0566, 0.9945, 0.0154], ["La", 0.498, 0.0508, 0.736], ["La", 0.1366, 0.7662, 0.5695], ["O", 0.7675, 0.5514, 0.1098], ["Hf", 0.7057, 0.471, 0.7325], ["O", 0.5761, 0.5063, 0.8615], ["O", 0.7763, 0.7129, 0.3265], ["La", 0.7228, 0.1884, 0.047], ["La", 0.0683, 0.4697, 0.6952], ["O", 0.3826, 0.1663, 0.239], ["O", 0.3502, 0.6924, 0.0457], ["O", 0.1757, 0.6429, 0.7629], ["La", 0.2744, 0.7862, 0.2107], ["O", 0.8566, 0.0716, 0.9367], ["O", 0.7639, 0.9918, 0.3797], ["La", 0.0696, 0.2846, 0.1692], ["O", 0.3594, 0.1979, 0.7382], ["Hf", 0.6561, 0.3167, 0.5305], ["O", 0.4571, 0.7639, 0.3385], ["O", 0.4819, 0.729, 0.8103], ["La", 0.601, 0.1334, 0.334], ["La", 0.8721, 0.4594, 0.9691], ["O", 0.5782, 0.1425, 0.9017], ["La", 0.1522, 0.0522, 0.6806], ["La", 0.9868, 0.2434, 0.4767], ["O", 0.1224, 0.3837, 0.5314], ["Hf", 0.4231, 0.8476, 0.5011], ["O", 0.7355, 0.3358, 0.8614], ["La", 0.2974, 0.8359, 0.8693], ["O", 0.5005, 0.2771, 0.4359], ["O", 0.6513, 0.1706, 0.6329], ["La", 0.5691, 0.632, 0.031], ["La", 0.1273, 0.5105, 0.3679], ["O", 0.8075, 0.3618, 0.6351], ["La", 0.2641, 0.0599, 0.3534], ["O", 0.0429, 0.2438, 0.7398], ["O", 0.4729, 0.9815, 0.4023], ["O", 0.4647, 0.9428, 0.9311], ["O", 0.9745, 0.3881, 0.3225], ["O", 0.9498, 0.8386, 0.4769], ["O", 0.5439, 0.4026, 0.649], ["O", 0.8663, 0.3137, 0.1067], ["O", 0.2051, 0.4329, 0.1891], ["O", 0.0437, 0.1326, 0.3125], ["O", 0.1095, 0.8179, 0.9727], ["La", 0.6355, 0.8615, 0.2815], ["La", 0.8875, 0.7078, 0.1475], ["O", 0.0841, 0.4047, 0.9593], ["La", 0.8015, 0.9443, 0.5798], ["O", 0.642, 0.6136, 0.6533], ["O", 0.1471, 0.1616, 0.0488], ["O", 0.8331, 0.765, 0.6704], ["O", 0.986, 0.6165, 0.9972], ["O", 0.2852, 0.4179, 0.7481], ["O", 0.7443, 0.7442, 0.8936], ["O", 0.6513, 0.7838, 0.1084], ["La", 0.8193, 0.6567, 0.51], ["O", 0.3389, 0.4658, 0.4085], ["O", 0.1102, 0.6633, 0.2207], ["O", 0.9004, 0.9005, 0.1467], ["O", 0.6839, 0.4731, 0.4444], ["O", 0.0291, 0.6019, 0.5341], ["O", 0.2075, 0.1598, 0.5131], ["O", 0.2424, 0.963, 0.1623], ["O", 0.9383, 0.0841, 0.6062], ["O", 0.3598, 0.6924, 0.5498], ["La", 0.3893, 0.0862, 0.0542], ["La", 0.9748, 0.7337, 0.8307], ["O", 0.6036, 0.8231, 0.5574], ["O", 0.0893, 0.8731, 0.7205], ["O", 0.2311, 0.8723, 0.4137], ["La", 0.4131, 0.3575, 0.2198], ["O", 0.7652, 0.2523, 0.4116], ["La", 0.3277, 0.3131, 0.5651], ["La", 0.9633, 0.9546, 0.3217], ["La", 0.185, 0.5631, 0.0379], ["Hf", 0.6531, 0.7611, 0.7394], ["O", 0.621, 0.279, 0.192], ["O", 0.5259, 0.5182, 0.2165], ["O", 0.2178, 0.0317, 0.8733], ["O", 0.6109, 0.0346, 0.1439], ["La", 0.5014, 0.5792, 0.4045], ["O", 0.3847, 0.2898, 0.0109], ["O", 0.6734, 0.9271, 0.7569], ["La", 0.3996, 0.5822, 0.7182], ["La", 0.7536, 0.4134, 0.2617], ["O", 0.8726, 0.5378, 0.7724]]}, "run_times": ["r²SCAN and HSE06 on the channel's crystal in our DFT code (8 atoms): 40 s on 16 vCPUs (AMD EPYC).", "melt, quench and vibrations of the glass with PET-MAD, 6 runs (92 atoms): 702 to 2,034 s each on 4 vCPUs (AMD EPYC, Intel Xeon).", "r²SCAN relaxation of the glass in our DFT code, 6 runs (92 atoms): 170 to 773 s each on 16 vCPUs (AMD EPYC, Intel Xeon).", "levels of the glass in our DFT code, once with HSE06 and twice with dielectric-dependent PBE0, 6 runs (92 atoms): 469 to 843 s each on 16 vCPUs (AMD EPYC, Intel Xeon).", "melt and quench of the insulator on the channel with PET-MAD, 10 runs (206 atoms): 368 to 1,151 s each on 16 vCPUs (AMD EPYC, Intel Xeon).", "r²SCAN relaxation of the stack in our DFT code, 10 runs (206 atoms): 172 to 682 s each on 16 vCPUs (AMD EPYC, Intel Xeon)."]}